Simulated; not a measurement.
{"formula": "MnGeP2", "space_group": "I-42d", "property": "relaxed structure and ground state", "method": {"name": "PBE", "program": "dft", "in_general": "The crystal is relaxed with density functional theory in a plane-wave PAW code, using PBE, a GGA functional, with spin. DFT starts from a learned potential's guess (PET-MAD or PET-OMat) where that lies near the starting structure, and from the starting structure too where the guess goes far. A few collinear magnetic orders are tried wherever a moment survives, and the relaxation keeps the starting symmetry unless such an order lowers it. All this is at 0 K, for perfectly ordered crystals, without zero-point energy, spin–orbit coupling, a Hubbard U or long-range dispersion forces."}, "values": {"volume_Å3_per_atom": 20.33, "density_g_per_cm3": 3.87, "formation_energy_eV_per_atom": -0.096, "band_gap_eV": 0.41, "least_direct_gap_eV": 0.6, "magnetic_order": "antiferromagnetic", "net_spin_moment_μB_per_formula_unit": 0.0, "largest_atomic_spin_moment_μB": 3.43}, "structure": {"cell": {"a": 5.543, "c": 10.584}, "sites": [["Mn", "4a", 0, 0, 0], ["Ge", "4b", 0, 0, 0.5], ["P", "8d", 0.2513, 0.25, 0.125]], "relaxed_in": "PBE", "starting_structure": "a calculated one from the Alexandria database", "before_relaxation": {"space_group": "I-42d", "cell": {"a": 5.5, "c": 10.689}, "sites": [["Mn", "4a", 0, 0, 0], ["Ge", "4b", 0, 0, 0.5], ["P", "8d", 0.2387, 0.25, 0.125]]}}, "notes_on_the_results": {"notes": ["Relaxed MnGeP₂: space group I-42d, 8 atoms in the primitive cell, 20.33 Å³ per atom, 3.87 g/cm³", "Neighbours: Mn has 4 P at 2.37 Å [MnP₄ tetrahedron]. Ge has 4 P at 2.36 Å [GeP₄ tetrahedron]. P has 2 Ge at 2.36 Å and 2 Mn at 2.37 Å. The shortest Mn–Mn distance is 3.83 Å, Mn–Ge 3.83 Å and Ge–Ge 3.83 Å.", "Formation energy: −0.096 eV per atom, from α-Mn (space group I-43m, taken as ferrimagnetic, unlike the real metal), Ge (space group Fd-3m) and black P (space group Cmce; measured enthalpies usually start from red P or else from white P, which lies higher).", "Magnetism: antiferromagnetic, with no net moment. Spins are opposed in all of the Mn–Mn pairs at 3.83 Å and in none at 5.54 Å. The spins form alternating (001) layers, 2.6 Å apart. The moments within atomic spheres, whose radii are about 0.4 of each atom's shortest bond and so grow with it, are Mn ±3.43 μB.", "This is the lowest state found from 13 collinear starts. On one structure close to the final one, rougher runs with fewer k-points give the states these energies in meV per Mn, by the share of Mn–Mn pairs that are opposed: this order (all at 3.83 Å and none at 5.54 Å), −287; 3/4 at 3.83 Å and half at 5.54 Å, −224; half at 3.83 Å and none at 5.54 Å, −137; half at 3.83 Å and all at 5.54 Å, −127; parallel, 0. With each relaxed and with the full k-points, this state lies 252 meV per Mn below parallel spins. The list leaves out further states, from −82 up. In the list, the states at −224, −137, −127 and 0 are metals.", "Band gap (PBE): 0.41 eV, indirect, from the zone-boundary point k = (0.5, 0.5, 0.5) to the zone-boundary point k = (0, 0, 1). The least direct gap is 0.60 eV, at a point near k = (0.05, 0.01, 1). Here k is in the reciprocal axes of the conventional cell."]}, "run_times": {"this_calculation": ["The learned potential PET-OMat, first guess at the structure, which DFT may not use (8 atoms): 13 s on 4 vCPUs (AMD EPYC).", "PBE single point, 12 runs: from 7 s (8 atoms, 200 k-points, light settings) to 25 s (8 atoms, 600 k-points, spin-polarised) on 4 vCPUs, summing to 2.5 min.", "PBE single point, 6 runs (16 atoms, 128 k-points, spin-polarised, light settings): 8 to 12 s each on 16 vCPUs, summing to 64 s.", "PBE relaxation (8 atoms, 245 k-points, spin-polarised, 8 steps): 28 s on 4 vCPUs (Intel Xeon).", "PBE relaxation (8 atoms, 245 k-points, spin-polarised, 6 steps): 12 s on 16 vCPUs (Intel Xeon).", "PBE single point with band energies (8 atoms, 245 k-points, bands at 128 k-points, spin-polarised): 19 s on 16 vCPUs (AMD EPYC).", "PBE single point with band energies, 3 runs (8 atoms, 245 k-points, spin-polarised): from 11 s (bands at 7 k-points) to 19 s (bands at 15 k-points) on 4 vCPUs, summing to 41 s.", "Together these used 41 vCPU-minutes."]}}